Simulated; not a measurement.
{"formula": "RaPb2As2", "space_group": "R-3m", "property": "spin–orbit splittings at the band edges", "method": {"name": "r²SCAN with spin–orbit coupling", "program": "dft", "known_error": "In our tests on 11 semiconductors with no atom heavier than tellurium, r²SCAN's split-off energies were typically 5% under the measured ones (in Carrier and Wei, arXiv:cond-mat/0403409), while its gaps are usually too narrow, and its spin splittings have had only one test against measurement (Sakano et al., arXiv:1205.3005)."}, "notes": ["The bands, and so the gap, were made self-consistent with spin–orbit coupling, with no atom moved.", "The crystal has an inversion, which with time reversal keeps every level twofold, so no band's spins are split.", "Coordinates of k are in the reciprocal axes of the conventional cell.", "The remaining notes are on the crystal's structure and ground state.", "Nearly all the compounds of Ra from which the hull is built are copies of like elements' compounds, so a missing competing phase is likelier than usual.", "The ground state's two gaps alone don't show whether spin–orbit coupling has inverted the bands.", "Without spin–orbit coupling, the gap in r²SCAN+rVV10 of a compound of Pb, Bi or Po can be far wider than the real one, as it is in PbTe and Bi₂Te₃."], "caution": "Some of these results are doubtful; see the notes after them.", "values": {"r²SCAN_gap_without_the_coupling_eV": 0.09, "r²SCAN_gap_with_the_coupling_eV": 0.09, "valence_top_at": "near k = (0, 0.03, 0.04)", "conduction_bottom_at": "Γ", "valence_spin_splitting_meV": 0, "valence_spin_splitting_coefficient_α_eV_Å": 0, "conduction_spin_splitting_meV": 0, "conduction_spin_splitting_coefficient_α_eV_Å": 0}, "structure": {"cell": {"a": 4.408, "c": 29.117}, "sites": [["Ra", "3a", 0, 0, 0], ["Pb", "6c", 0, 0, 0.2111], ["As", "6c", 0, 0, 0.4083]], "relaxed_in": "r²SCAN+rVV10", "starting_structure": "a guess, made by putting other elements into another crystal's structure, with its cell estimated from like compounds, by learned potentials and a fit to DFT's volumes"}, "ground_state": {"method": "r²SCAN+rVV10", "program": "dft", "energy_above_hull_meV_per_atom": 0, "magnetic_order": "none"}, "notes_on_the_results": {"notes": ["In so narrow a gap the coupling may have inverted the bands, which this calculation doesn't check.", "Without the coupling, neither edge is a threefold level that lies clear of the other bands, so no split-off energy is given."]}, "run_times": {"this_property": ["r²SCAN single point, 2 runs (5 atoms): 8 s (50 k-points) and 19 s (675 k-points) on 4 vCPUs.", "r²SCAN single point with band energies, 3 runs (5 atoms, 338 k-points): from 10 s (bands at 3 k-points) to 28 s (bands at 156 k-points) on 4 vCPUs, summing to 57 s.", "r²SCAN+SOC single point with band energies (5 atoms, 200 k-points, with a search for the band edges over many further k-points): 58 s on 16 vCPUs (AMD EPYC).", "Together these used 21 vCPU-minutes."]}}